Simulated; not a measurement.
{"formula": "Pd3AgAu3", "space_group": "P6_3/m", "property": "relaxed structure and formation energy", "method": {"name": "r²SCAN", "program": "dft", "known_error": "On alloys and other crystals with few anions or none in our tests, it missed measured formation enthalpies by 0.05 eV per atom and volumes by 1.5% on average. Its competing phases and elements may have used any of our builds. Put on one zero, their energies agreed within 0.13 meV per atom in nine of ten, but about one magnetic run in fifty ended in another state."}, "notes": ["A learned potential took the relaxation's first steps, and DFT finished it. No distortion of lower symmetry was looked for, except any that an order of spins or orbitals brings, so the crystal may be unstable against one.", "The values with spin–orbit coupling rest on a further run, with no atom moved. All the others leave it out.", "The hull is built from a list of measured and predicted phases of these elements, in the same method. Most of those were relaxed by a learned potential and then loosely by DFT, which in a few left the potential's cell as it was.", "In our tests the cohesive energies of 22 transition metals missed by 0.4 eV per atom on average, and a compound carries its elements' errors in proportion.", "The states at the Fermi level are averaged over about 0.1 eV.", "The formation energy is relative to fcc Pd (ferromagnetic in r²SCAN, unlike the real metal; the moments lower that metal by about 10 meV per Pd atom), fcc Ag and fcc Au.", "Our list of phases has no other structure of this formula, so none was compared."], "structure": {"cell": {"a": 7.497, "c": 4.708}, "sites": [["Pd", "6h", 0.4763, 0.0948, 0.25], ["Ag", "2c", "1/3", "2/3", 0.25], ["Au", "6h", 0.0441, 0.8018, 0.25]], "relaxed_in": "r²SCAN", "before_relaxation": {"source": "a calculated one from the Alexandria database", "space_group": "P6_3/m", "cell": {"a": 7.58, "c": 4.749}, "sites": [["Pd", "6h", 0.4769, 0.095, 0.25], ["Ag", "2c", "1/3", "2/3", 0.25], ["Au", "6h", 0.0444, 0.8023, 0.25]]}}, "values": {"formation_energy_eV_per_atom": -0.08, "energy_above_hull_meV_per_atom": 37, "cohesive_energy_eV_per_atom": 3.71, "band_gap_eV": 0.0, "states_at_fermi_level_per_eV_per_atom": 0.35, "unenhanced_sommerfeld_coefficient_mJ_per_K2_per_mol_of_atoms": 0.83, "density_g_per_cm3": 14.75, "volume_Å3_per_atom": 16.37, "magnetic_order": "none", "formation_energy_with_spin_orbit_eV_per_atom": -0.086, "band_gap_with_spin_orbit_eV": 0.0, "states_at_fermi_level_with_spin_orbit_per_eV_per_atom": 0.37, "dimensions_of_bonding": 3, "is_polar": false, "nearest_neighbours_Å": {"Pd–Au": 2.78, "Ag–Au": 2.82}, "neighbours": {"Pd": "5 Au at 2.78 to 2.86 Å, 3 Ag (1 at 2.83 and 2 at 2.87 Å) and 4 Pd (2 at 2.84 and 2 at 2.86 Å) [anticuboctahedron]", "Ag": "3 Au at 2.82 Å and 9 Pd (3 at 2.83 and 6 at 2.87 Å) [anticuboctahedron]", "Au": "5 Pd at 2.78 to 2.86 Å, 1 Ag at 2.82 Å and 6 Au (4 at 2.89 and 2 at 2.90 Å) [anticuboctahedron]"}, "lowest_mixture_of_other_formulas": [{"formula": "Pd5Ag2Au4", "space_group": "P-1", "share_of_atoms": 0.524, "formation_energy_eV_per_atom": -0.114, "structure_is_from": "Alexandria"}, {"formula": "Pd2AgAu3", "space_group": "Fddd", "share_of_atoms": 0.286, "formation_energy_eV_per_atom": -0.126, "structure_is_from": "Alexandria"}, {"formula": "PdAu", "space_group": "I4_1/amd", "share_of_atoms": 0.191, "formation_energy_eV_per_atom": -0.111, "structure_is_from": "our own calculations"}], "energy_above_that_mixture_meV_per_atom": 37}, "notes_on_the_results": {"notes": ["No lower state came from starting with parallel spins."]}, "run_times": {"relaxation_and_ground_state": ["The learned potential PET-MAD, first guess at the structure, which DFT may not use (14 atoms): 11 s on 4 vCPUs (Intel Xeon).", "r²SCAN single point, 4 runs (14 atoms): from 16 s (45 k-points, spin-polarised) to 50 s (200 k-points, spin-polarised, light settings) on 4 vCPUs (Intel Xeon), summing to 2.2 min.", "r²SCAN single point (14 atoms, 539 k-points): 10 s on 16 vCPUs (AMD EPYC).", "r²SCAN relaxation (14 atoms, 200 k-points, 6 steps): 10 s on 16 vCPUs (Intel Xeon).", "r²SCAN single point with band energies (14 atoms, 243 k-points, bands at 128 k-points): 14 s on 16 vCPUs (AMD EPYC).", "r²SCAN single point with density of states (14 atoms, 96 k-points, 768-point k-mesh for the density of states): 29 s on 16 vCPUs (Intel Xeon).", "r²SCAN+SOC single point with density of states (14 atoms, 96 k-points, 768-point k-mesh for the density of states): 40 s on 16 vCPUs (Intel Xeon).", "Together these used 37 vCPU-minutes."]}}